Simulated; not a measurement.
{"formula": "La5PtGe2", "space_group": "Pbam", "property": "Bader charges", "method": {"name": "r²SCAN, with Bader's analysis of the density", "program": "our DFT code", "known_error": "In our tests on over 100 crystals, our DFT code's and VASP's mean charges of an element differed by 0.01 e in the median, and by about 0.3 e at most, in perchlorates, where our DFT code's match a calculation with all the electrons."}, "notes": ["Sites are numbered by element in the order of the structure's list, and are given only where an element's atoms differ by 0.05 e or more.", "A Bader charge is not an oxidation state: in a salt it's usually smaller, and in an alloy it also counts how the atoms share the space.", "Our own script averages the atoms' charges, and gives any maximum of the density on a bond between two like atoms of a non-metal or metalloid to those atoms.", "Electrons between the atoms, as in an electride, count as an atom's unless the density has a maximum there.", "The values leave out spin–orbit coupling."], "structure": {"cell": {"a": 8.123, "b": 12.706, "c": 4.611}, "sites": [["La", "2a", 0, 0, 0], ["La", "4g", 0.1633, 0.2844, 0], ["La", "4h", 0.187, 0.5683, 0.5], ["Pt", "2c", 0, 0.5, 0], ["Ge", "4h", 0.0619, 0.8298, 0.5]], "relaxed_in": "r²SCAN", "starting_structure": "a calculated one from the Alexandria database"}, "values": {"mean_charges_e": {"La": 1.22, "Pt": -2.22, "Ge": -1.94}, "charges_of_unlike_sites_e": {"La1": 1.0, "La2": 1.37, "La3": 1.17}, "mean_basin_volumes_Å3": {"La": 25.8, "Pt": 36.1, "Ge": 36.3}}, "ground_state": {"method": "r²SCAN", "program": "our DFT code", "energy_above_hull_meV_per_atom": 12, "magnetic_order": "none"}, "run_times": {"this_property": ["Our DFT code, r²SCAN single point with Bader charges (16 atoms, 192 k-points): 25 s on 16 vCPUs (AMD EPYC)."]}}